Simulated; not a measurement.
{"formula": "CsCl2", "space_group": "I4/mmm", "property": "band gap", "method": {"name": "HSE06, without phonons or spin–orbit coupling, but for the values that name the coupling", "program": "dft", "known_error": "In our tests on 150 semiconductors to which it gave 1 to 4 eV, HSE06 missed the measured gap by 0.3 eV on average, and was up to about 1 eV too narrow in ionic ones."}, "notes": ["Coordinates of k are in the reciprocal axes of the conventional cell."], "values": {"band_gap_eV": 3.23, "gap_type": "direct", "valence_top_at": "zone-boundary point k = (0, 0, 1)", "conduction_bottom_at": "zone-boundary point k = (0, 0, 1)", "least_direct_gap_eV": 3.23, "band_gap_with_spin_orbit_eV": 3.22}, "structure": {"cell": {"a": 4.676, "c": 20.34}, "sites": [["Cs", "4e", 0, 0, 0.1449], ["Cl", "4e", 0, 0, 0.3125], ["Cl", "4e", 0, 0, 0.4461]], "relaxed_in": "r²SCAN+rVV10", "starting_structure": "a calculated one from the Open Quantum Materials Database"}, "ground_state": {"method": "r²SCAN+rVV10", "program": "dft", "energy_above_hull_meV_per_atom": 28, "band_gap_eV": 2.55, "magnetic_order": "none"}, "notes_on_the_results": {"notes": ["The valence bands are as high at a point near k = (0.12, 0, 1), to within 0.01 eV.", "The gap with spin–orbit coupling is HSE06's, less the 0.01 eV that the coupling takes from the gap in r²SCAN on this structure.", "The remaining notes are on the crystal's structure and ground state.", "The crystal's relaxation began in space group C2/m with 6 atoms in the primitive cell, and ended within 0.03 Å of the higher symmetry of space group I4/mmm."]}, "run_times": {"this_property": ["HSE06 single point with band energies (6 atoms, 60 k-points, bands at 5 k-points): 9 s on 16 vCPUs (AMD EPYC).", "r²SCAN single point, 2 runs (6 atoms): 6 s (48 k-points) and 11 s (160 k-points) on 4 vCPUs.", "r²SCAN single point with band energies, 2 runs (6 atoms, 48 k-points): 6 s (bands at 28 k-points) and 13 s (bands at 105 k-points) on 4 vCPUs (AMD EPYC).", "r²SCAN+SOC single point with band energies (6 atoms, 48 k-points, with a search for the band edges over many further k-points): 15 s on 16 vCPUs (AMD EPYC).", "Together these used 8.8 vCPU-minutes.", "Of these, the runs added for a study of the band edges with spin–orbit coupling (methods run: r²SCAN, r²SCAN+SOC) used 6.4 vCPU-minutes.", "A calculation may also rest on runs that weren't added for it."]}}